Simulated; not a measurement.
{"material": "amorphous Al₆₀La₂₅Hf₁₅ oxide", "family": "amorphous high-κ oxides", "design": {"base": "Al", "second": "La", "second_percent": 25, "third": "Hf", "third_percent": 15, "fourth": null, "fourth_percent": 0, "nitrogen": 0}, "nominal_atomic_percent": {"Al": 23.3, "Hf": 5.83, "La": 9.71, "O": 61.17}, "method": "One cell of this glass, which learned potentials quenched from the melt and DFT then relaxed. One cell's values scatter about the glass's. Springs kept the hot anions from pairing. So fast a quench leaves more disorder than a real glass has, and the composition may really crystallise or unmix. VASP then calculated the cells in r²SCAN+rVV10 at one k-point, without spin. A cell counts as relaxed if no force is over 0.15 eV/Å. A learned potential proposes how the ions follow a strain or a field, and directions in which it slides are pinned. That can leave one cell's modulus a fifth too high. The moduli are Voigt's averages, an upper bound. Neighbours are counted within 1.32 times the cation's usual distance to its three nearest anions, and their means are over the cations. The mean bond length averages each kind of bond's median. The formation energy is from the elements' crystals and molecules, whose runs had their own cutoff and k-meshes, with no correction. The electrons' responses are plain r²SCAN's. The spectrum is of independent electrons on a finer mesh, with the empty bands raised by HSE06's shift. Tauc's line is fitted where α is 30,000 to 200,000 per cm, and no gap is given where it ends well below the cells' lowest transitions. The index is at 633 nm, from ε∞ in a finite field, with that spectrum's dispersion.", "check_against_measurements": {"summary": "Against measurements on dense films and bulk glasses of oxides and oxynitrides, this method's mean error, and its root-mean-square error in a change, were: density 1% low and 5% (45 cases); Young's modulus 18% low and 21% (29 cases); index 1% high and 3% (34 cases); dielectric constant κ 3% low and 37% (76 cases); Tauc gap 13% low and 23% (31 cases, and 1 with no value). Over amorphous materials of all sorts, they were 1% high and 2% for 50 bond lengths, and 1% high and 13% for 53 coordination numbers. No formation energy or thermal conductivity was compared.", "properties": {"density": {"bar": "met", "least_change_taken_as_resolved": "12%"}, "Young's modulus": {"bar": "missed, with an error in a change of 21% (23% among films), against a bar of 11% and 64% for predicting no change", "least_change_taken_as_resolved": "26%"}, "refractive index": {"bar": "missed, with an error in a change of 4.1% among films, against a bar of 3.5% and 19% for predicting no change", "least_change_taken_as_resolved": "7%"}, "dielectric constant κ": {"bar": "missed, with an error in a change of 37% (45% among films), against a bar of 15% and 90% for predicting no change", "least_change_taken_as_resolved": "57%"}, "Tauc gap": {"bar": "missed, with an error in a change of 23%, against a bar of 9% and 39% for predicting no change", "least_change_taken_as_resolved": "26%"}, "mean bond length": {"bar": "missed, with an error in a change of 2.7% among films, against a bar of 2% and 22% for predicting no change", "least_change_taken_as_resolved": "4%"}, "mean coordination number": {"bar": "missed, with an error in a change of 13% (15% among films), against a bar of 10% and 69% for predicting no change", "least_change_taken_as_resolved": "17%"}}}, "atoms_in_the_cell": {"Al": 24, "Hf": 6, "La": 10, "O": 63}, "density_g_per_cm3": 5.171, "youngs_modulus_gpa": 133.846, "mean_coordination": 5.575, "mean_bond_length_angstrom": 2.115, "formation_energy_ev_per_atom": -3.456, "static_dielectric_constant": 13.36, "refractive_index": 1.848, "tauc_gap_ev": 5.855, "bulk_modulus_gpa": 101.055, "shear_modulus_gpa": 52.314, "electronic_dielectric_constant": 3.341, "hse06_gap_between_levels_at_gamma_ev": 5.456, "failures": [], "structure_from_the_learned_potential": {"cubic_cell_side_angstrom": 10.978, "positions_angstrom": {"Al": [[10.571, 7.514, 4.77], [5.271, 10.048, 3.776], [0.953, 7.73, 0.45], [1.991, 1.998, 10.455], [0.514, 10.135, 9.567], [5.325, 2.338, 10.342], [4.553, 7.092, 4.553], [9.601, 4.984, 6.432], [10.52, 0.375, 3.428], [3.38, 4.998, 3.628], [3.447, 3.028, 5.551], [9.996, 6.26, 2.181], [5.195, 9.049, 9.054], [1.492, 10.92, 1.359], [2.952, 3.375, 8.205], [5.956, 2.525, 7.253], [1.857, 0.451, 4.773], [9.354, 0.035, 0.598], [2.597, 9.571, 7.314], [4.548, 0.322, 6.57], [10.469, 10.488, 6.568], [1.713, 5.353, 5.657], [10.782, 2.417, 8.244], [8.938, 3.605, 3.377]], "Hf": [[0.273, 7.664, 7.79], [3.455, 4.542, 0.206], [6.833, 4.608, 5.344], [6.454, 10.544, 0.968], [8.04, 8.707, 3.102], [2.815, 6.876, 9.293]], "La": [[8.389, 7.965, 10.478], [4.556, 1.852, 2.549], [0.987, 3.054, 2.47], [6.194, 5.38, 8.848], [8.117, 0.737, 8.803], [7.693, 0.656, 5.002], [3.882, 8.214, 1.554], [10.293, 4.699, 10.089], [6.511, 5.519, 1.631], [7.561, 8.051, 6.527]], "O": [[6.359, 2.707, 8.996], [3.619, 2.687, 9.862], [9.859, 2.517, 9.755], [4.068, 2.133, 7.019], [0.16, 7.039, 3.222], [8.842, 7.567, 4.652], [9.382, 7.616, 8.336], [7.178, 3.892, 3.29], [1.437, 3.667, 0.087], [5.956, 7.633, 8.303], [10.163, 0.97, 7.597], [6.199, 0.703, 7.219], [9.893, 4.481, 2.116], [5.31, 3.575, 0.618], [1.606, 9.127, 1.246], [9.29, 10.166, 3.708], [1.362, 10.97, 3.172], [0.096, 6.157, 6.046], [10.452, 6.83, 0.551], [8.361, 6.897, 2.135], [2.612, 1.986, 4.417], [0.883, 9.971, 7.846], [0.016, 8.727, 5.963], [1.514, 2.424, 8.682], [0.957, 6.046, 8.759], [9.054, 4.511, 4.866], [3.181, 4.06, 2.115], [3.846, 8.475, 10.023], [0.899, 8.391, 9.762], [2.817, 10.708, 6.021], [5.545, 4.269, 6.943], [5.052, 0.485, 4.851], [2.457, 7.842, 7.509], [5.18, 0.887, 0.22], [7.269, 2.715, 6.04], [9.712, 2.032, 3.511], [4.446, 6.265, 2.927], [6.754, 9.323, 4.562], [1.65, 4.565, 4.092], [4.242, 10.023, 7.865], [6.283, 8.542, 1.785], [10.346, 3.971, 7.585], [8.527, 9.589, 1.25], [7.892, 5.648, 10.486], [6.089, 6.505, 5.127], [4.444, 10.433, 2.194], [3.501, 4.989, 8.966], [7.896, 0.892, 0.207], [2.402, 4.023, 6.61], [7.983, 5.557, 6.915], [3.142, 6.227, 5.131], [6.593, 9.695, 9.941], [2.43, 1.524, 1.266], [8.695, 10.161, 6.702], [4.79, 6.07, 0.009], [4.545, 3.847, 4.448], [1.472, 0.275, 10.437], [0.152, 0.457, 5.223], [2.238, 6.486, 0.291], [9.816, 10.249, 10.027], [4.189, 8.706, 4.143], [10.706, 0.544, 1.543], [6.696, 0.336, 2.825]]}}, "structure_relaxed_by_dft": {"cubic_cell_side_angstrom": 10.974, "positions_angstrom": {"Al": [[10.577, 7.515, 4.764], [5.262, 10.056, 3.779], [0.953, 7.722, 0.456], [1.992, 1.998, 10.449], [0.528, 10.118, 9.571], [5.319, 2.343, 10.341], [4.548, 7.096, 4.562], [9.593, 4.978, 6.409], [10.522, 0.368, 3.431], [3.379, 5.0, 3.63], [3.449, 3.031, 5.552], [9.988, 6.252, 2.167], [5.201, 9.054, 9.06], [1.507, 10.92, 1.364], [2.949, 3.378, 8.205], [5.949, 2.522, 7.25], [1.857, 0.459, 4.775], [9.362, 0.037, 0.6], [2.599, 9.567, 7.313], [4.543, 0.324, 6.575], [10.465, 10.471, 6.565], [1.71, 5.35, 5.667], [10.78, 2.414, 8.223], [8.924, 3.594, 3.36]], "Hf": [[0.277, 7.662, 7.792], [3.441, 4.543, 0.209], [6.819, 4.601, 5.329], [6.46, 10.551, 0.967], [8.037, 8.697, 3.101], [2.816, 6.88, 9.299]], "La": [[8.365, 7.971, 10.481], [4.564, 1.865, 2.555], [0.991, 3.057, 2.471], [6.189, 5.369, 8.835], [8.121, 0.748, 8.805], [7.691, 0.649, 5.009], [3.887, 8.214, 1.557], [10.258, 4.697, 10.069], [6.505, 5.51, 1.61], [7.567, 8.038, 6.523]], "O": [[6.356, 2.713, 8.994], [3.617, 2.686, 9.857], [9.846, 2.512, 9.731], [4.066, 2.129, 7.021], [0.154, 7.045, 3.206], [8.847, 7.553, 4.641], [9.382, 7.607, 8.353], [7.158, 3.877, 3.279], [1.43, 3.668, 0.087], [5.982, 7.637, 8.331], [10.157, 0.962, 7.587], [6.199, 0.699, 7.224], [9.882, 4.476, 2.107], [5.301, 3.58, 0.618], [1.603, 9.127, 1.244], [9.292, 10.148, 3.701], [1.37, 0.008, 3.171], [0.091, 6.154, 6.038], [10.443, 6.827, 0.538], [8.356, 6.892, 2.119], [2.615, 1.992, 4.414], [0.88, 9.952, 7.845], [0.012, 8.722, 5.964], [1.51, 2.424, 8.679], [0.963, 6.036, 8.756], [9.038, 4.505, 4.846], [3.178, 4.069, 2.121], [3.855, 8.484, 10.03], [0.928, 8.378, 9.762], [2.812, 10.716, 6.031], [5.525, 4.257, 6.932], [5.052, 0.496, 4.858], [2.465, 7.839, 7.516], [5.183, 0.896, 0.229], [7.26, 2.713, 6.039], [9.7, 2.024, 3.51], [4.447, 6.268, 2.931], [6.746, 9.317, 4.549], [1.653, 4.558, 4.101], [4.252, 10.008, 7.856], [6.288, 8.535, 1.765], [10.33, 3.966, 7.567], [8.521, 9.595, 1.251], [7.877, 5.641, 10.477], [6.085, 6.503, 5.129], [4.436, 10.43, 2.196], [3.494, 4.985, 8.963], [7.903, 0.899, 0.217], [2.398, 4.018, 6.613], [7.977, 5.553, 6.901], [3.14, 6.223, 5.134], [6.598, 9.717, 9.934], [2.442, 1.533, 1.262], [8.688, 10.14, 6.702], [4.788, 6.073, 10.969], [4.552, 3.845, 4.446], [1.478, 0.275, 10.436], [0.149, 0.445, 5.219], [2.241, 6.486, 0.303], [9.825, 10.23, 10.034], [4.186, 8.711, 4.15], [10.713, 0.54, 1.545], [6.687, 0.338, 2.83]]}}, "run_times": ["melt and quench on the learned potential PET-MAD-S 1.6 (with VASP's single points, to correct its pressure), 6 runs (103 atoms): 7,351 to 11,775 s each on 4 vCPUs (AMD EPYC).", "r²SCAN+rVV10 relaxation in VASP, 6 runs (103 atoms): 482 to 3,006 s each on 16 vCPUs (AMD EPYC).", "r²SCAN response to a field in VASP, 4 runs (103 atoms): 1,612 to 2,923 s each on 16 vCPUs (AMD EPYC).", "r²SCAN+rVV10 force constants in VASP, 4 runs (103 atoms): 863 to 1,323 s each on 16 vCPUs (AMD EPYC, Intel Xeon).", "r²SCAN+rVV10 elastic constants in VASP, 6 runs (103 atoms): 972 to 3,321 s each on 16 vCPUs (AMD EPYC, Intel Xeon).", "HSE06 levels in VASP, 4 runs (103 atoms): 171 to 301 s each on 16 vCPUs (AMD EPYC, Intel Xeon).", "r²SCAN optical spectrum in VASP, 4 runs (103 atoms): 821 to 1,273 s each on 16 vCPUs (AMD EPYC, Intel Xeon)."]}